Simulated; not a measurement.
{"formula": "NbP", "space_group": "I4_1md", "property": "surface energy and work function", "of": {"face": "(1 0 1)", "terminations": ["half a plane of P, with Nb at 1.07 Å beneath it as cut", "half a plane of P, with P at 0.80 Å and Nb at 1.34 Å beneath it as cut"]}, "method": {"name": "r²SCAN on a slab", "program": "dft", "known_error": "In our r²SCAN tests, work functions were 0.2 eV too low on average and up to 0.7 (37 faces of 16 crystals), and five elements' mean surface energies within 21% of measurement; compounds' are untested."}, "notes": ["The surface stress is rough: in our test on one face of a metal, it went from 0.8 to 1.9 N/m with the mesh and the thickness.", "The cut leaves half of one plane on each side, and a face that ends in a whole plane can have very different values.", "The cut breaks 25.1 Nb–P (2.54 to 2.55 Å) and 15.1 Nb–Nb (3.31 to 3.34 Å) bonds per nm², for the two new faces together.", "The slab's two sides differ, so its energy and stress are their means, and any pair of numbers is in the order of the terminations.", "The slab is bare and stoichiometric. A learned potential (PET-OMat) chose its cut and starting positions, from which r²SCAN relaxed it, with its middle held. A reconstruction may have been missed, and no other thickness was tried."], "caution": "Some of these results are doubtful; see the notes after them.", "values": {"mean_surface_energy_J_per_m2": 2.42, "work_function_eV": [4.62, 5.25], "mean_tensile_surface_stress_averaged_over_directions_N_per_m": 1.3, "outer_atoms_move_out_from_slab_middle_A": [{"P": 0.21}, {"P": -0.05}]}, "structure": {"cell": {"a": 3.34, "c": 11.448}, "sites": [["Nb", "4a", 0, 0, 0], ["P", "4a", 0, 0, 0.4171]], "relaxed_in": "r²SCAN", "starting_structure": "a calculated one from the Materials Project", "slab": {"atoms": 40, "thickness_A": 16.0, "surface_cell": {"a": 6.19, "b": 6.68, "gamma": 74.4}}}, "ground_state": {"method": "r²SCAN", "program": "dft", "energy_above_hull_meV_per_atom": 0, "magnetic_order": "none"}, "notes_on_the_results": {"notes": ["Relaxing forms new Nb–P bonds of 2.44 Å in place of severed ones.", "It moves P atoms by up to 2.0 Å, so the values are of a face that has rearranged, and may no longer end as it was cut.", "Another cut of this face gives 2.57 J/m², as the mean of its two sides.", "The remaining notes are on the crystal's structure and ground state.", "The ground state's bands, in r²SCAN, touch or overlap only slightly, and that functional can close a real gap."]}, "run_times": {"this_property": ["The learned potential PET-OMat, first guess at the structure, which DFT may not use (4 atoms): 7 s on 4 vCPUs (Intel Xeon).", "The learned potential PET-OMat, screening and relaxations of candidate slabs, 3 runs (at most 112 atoms): from 34 s (1 face) to 1.7 min (12 faces) on 16 vCPUs, summing to 3.0 min.", "r²SCAN relaxation in a fixed cell, 4 runs (cell with vacuum): from 80 s (12 atoms, 121 k-points, 6 steps) to 34 min (40 atoms, 36 k-points, 19 steps) on 16 vCPUs, summing to 39 min.", "r²SCAN single point, 5 runs: from 17 s (12 atoms, 289 k-points, cell with vacuum) to 1.9 min (40 atoms, 81 k-points, cell with vacuum) on 16 vCPUs, summing to 4.6 min.", "r²SCAN single point, 3 runs (4 atoms): from 51 s (3,094 k-points) to 61 s (3,468 k-points) on 4 vCPUs, summing to 2.9 min.", "Together these used 13 vCPU-hours.", "These runs were for 4 cuts of its faces together."]}}